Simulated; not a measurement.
{"reaction": "Sb(OiPr)3 + H2O → Sb(OH)(OiPr)2 + iPrOH", "what": "Exchange of OiPr in triisopropoxoantimony with H2O, in the gas", "ligands": {"OiPr": "isopropoxo", "OH": "hydroxo"}, "about": "Each species is calculated as one uncharged molecule in vacuum, in its lowest form found, whatever its form in a real solid, liquid or vapour. Molecules are chosen to fill series, and some have never been made.", "series": ["Exchange of OiPr in M(OiPr)3 with H2O, in the gas", "Exchange of X in SbX3 with H2O, in the gas"], "method": {"program": "The DFT code, in Gaussian basis sets, with all electrons and scalar relativity (X2C).", "structures": "Shapes, conformers and spins were searched with the learned potential OrbMol-v2. The lowest few of each spin were then relaxed in PBE0-D3(BJ), which also gave the harmonic vibrations. That used x2c-TZVPPall on C and H, and the energies' basis on other atoms.", "energies": "Single points on those structures, each with a search for lower electronic states, in x2c-TZVPPall (quadruple zeta from K on) with added diffuse functions, and with no counterpoise correction. Open shells are unrestricted, and so is a singlet where that lowers it. Each species has the spin that is lowest in ωB97M-V, which is the main method. ωB97M(2) is a double hybrid.", "CCSD(T)": "On restricted Hartree–Fock orbitals, in x2c-TZVPPall, plus MP2's change on going to x2c-QZVPPall with added diffuse functions. Hf to Hg instead have cc-pwCVTZ-PP and cc-pwCVQZ-PP, with core potentials. The valence is correlated, with any shells just under it, and the rest is frozen. It isn't extrapolated to a complete basis.", "thermal_terms": "An ideal gas at 1 bar, of rigid rotors with PBE0-D3(BJ)'s unscaled harmonic vibrations. The entropy of modes under about 100 cm⁻¹ is damped by Grimme's formula. Only one conformer counts, so entropies and free energies of floppy molecules are rough. All the methods share these terms, and the spin–orbit shift.", "charges_and_bond_orders": "Intrinsic charges and spin populations come from the DFT code's own form of intrinsic atomic orbitals, and bond orders are Wiberg–Mayer indices in similar orbitals.", "spin_orbit_coupling": "Its shift is that of self-consistent two-component PBE0, in a triple-zeta basis with spin–orbit core potentials on heavy atoms. A light degenerate radical has its first-order lowering instead, and a free F, Cl or Br atom has its hydride's shift plus that lowering (an atom's from the DFT code's built-in PBE atom)."}, "check_against_measurements": "This reaction counts as unchecked, as the check had too few cases like it. On 30 measured exchange enthalpies (nearly all the mean, per ligand, of replacing all of a centre's halides, methyls or hydrides with HF or water), ωB97M-V is off by a mean of 5 kJ/mol (11%), and passes the marks that were set beforehand.", "check_of_the_search": "Of 139 random reactions that were searched again, with 2.5 times the effort and other random starts, 0 of 263 species and 2 of 32 saddles came out over 4 kJ/mol lower. The largest fall in a barrier was 41 kJ/mol (13%). The reaction enthalpies moved by a mean of 0.1 kJ/mol (0.04%). That leaves out 1 whose repeat hadn't ended.", "products_less_reactants": {"enthalpy_at_298_K_kJ_per_mol": {"ωB97M-V": 2.8, "PBE0-D3(BJ)": 1.7, "r²SCAN-D4": 0.0, "ωB97M(2)": 4.3, "CCSD(T)": 7.2}, "agreement": "The 5 values leave its sign open, as at least one is within 4 kJ/mol of zero. They span 7 kJ/mol.", "its_parts_kJ_per_mol": {"ωB97M-V electronic energy": 2.0, "spin–orbit shift": 0.0, "PBE0-D3(BJ) zero-point energy": 5.0, "heating to 298 K": -4.2}, "PBE0-D3(BJ)_entropy_at_298_K_J_per_mol_K": 38, "ωB97M-V_Gibbs_energy_at_1_bar_kJ_per_mol": {"298 K": -9, "500 K": -19, "700 K": -29}, "D3(BJ)_dispersion's_part_of_PBE0's_value_kJ_per_mol": 12.1}, "barrier": {"path": "One step, in the reactant's spin, in which one molecule of the co-reactant binds to the centre, and passes a hydrogen to the leaving ligand's donor atom. No other mechanism was searched, and one may be faster. Any complex of the two reactants isn't calculated here. Where a Lewis acid meets a base such as NH3 or H2O, the barrier from their complex can be higher by 100 kJ/mol or more.", "search": "It's the lowest found in 48 tries with the learned potential OrbMol-v2, refined in PBE0-D3(BJ). Only the potential's own saddle, which lies close by, was followed downhill to both sides.", "check_against_measurements": "This kind of step is unchecked, as the check had no such case. A check on 9 measured activation energies (of β-hydride elimination from alkyls of B, Al and Ga, and of the decay of SiH4, Si2H6 and GeH4) missed its marks, as only 5 gave a saddle in PBE0. With ωB97M-V added for such saddles, 9 of the same cases give one, and ωB97M-V is off by a mean of 10 kJ/mol (6.3%), and most on Si2H6, whose saddle lies under its products. Its changes between like molecules are 83% off, and too few are clear for a verdict.", "from_the_separate_reactants_to_the_saddle_without_tunnelling": {"enthalpy_at_298_K_kJ_per_mol": {"ωB97M-V": 32.7, "PBE0-D3(BJ)": 25.5, "r²SCAN-D4": 17.9, "ωB97M(2)": 36.0, "CCSD(T)": 37.4}, "agreement": "The 5 values agree on its sign. They span 19 kJ/mol, or 60% of ωB97M-V's.", "its_parts_kJ_per_mol": {"ωB97M-V electronic energy": 36.8, "spin–orbit shift": 0.2, "PBE0-D3(BJ) zero-point energy": 1.9, "heating to 298 K": -6.2}, "PBE0-D3(BJ)_entropy_at_298_K_J_per_mol_K": -165, "ωB97M-V_Gibbs_energy_at_1_bar_kJ_per_mol": {"298 K": 82, "500 K": 115, "700 K": 148}, "D3(BJ)_dispersion's_part_of_PBE0's_value_kJ_per_mol": -8.4}, "saddle_in_PBE0-D3(BJ)": {"imaginary_wavenumber_cm⁻¹": 573, "breaking": [{"bond": "O–H", "length_Å": 1.333, "order": 0.32}, {"bond": "Sb–O", "length_Å": 2.163, "order": 0.44}], "forming": [{"bond": "O–H", "length_Å": 1.108, "order": 0.51}, {"bond": "Sb–O", "length_Å": 2.198, "order": 0.44}], "moving_hydrogen's_intrinsic_charge_e": 0.37, "centre's_intrinsic_charge_e": 1.45, "atoms_Å": "Sb 0.000 0.000 0.000; C 0.740 -3.302 1.814; C 1.528 -2.048 1.478; C 3.024 -2.281 1.554; O 1.205 -1.597 0.181; H -0.333 -3.109 1.768; H 0.977 -4.094 1.099; H 0.981 -3.661 2.817; H 1.267 -1.277 2.226; H 3.318 -3.040 0.825; H 3.567 -1.363 1.325; H 3.321 -2.622 2.548; C 2.226 0.131 -3.623; C 2.126 -0.004 -2.118; C 3.105 0.906 -1.402; O 0.787 0.320 -1.762; H 1.511 -0.529 -4.117; H 2.011 1.158 -3.929; H 3.229 -0.130 -3.967; H 2.332 -1.038 -1.831; H 3.035 0.774 -0.319; H 4.132 0.681 -1.696; H 2.896 1.951 -1.639; C -1.309 -2.409 -2.695; C -1.351 -2.671 -1.204; C -2.453 -3.625 -0.803; O -1.537 -1.442 -0.486; H -1.130 -3.341 -3.234; H -2.259 -1.995 -3.043; H -0.512 -1.707 -2.942; H -0.384 -3.059 -0.878; H -3.429 -3.233 -1.097; H -2.455 -3.779 0.276; H -2.311 -4.592 -1.289; O -1.739 0.759 -1.109; H -1.940 -0.556 -1.017; H -1.414 1.016 -1.977"}}, "rates": {"method": "Transition-state theory for this one path, with no tunnelling or recrossing, for a free precursor molecule in 100 Pa of the co-reactant. It's capped where the step or its reverse would outrun the collisions of hard spheres 5 Å across. Where the two bind by over about 90 kJ/mol, most of the precursor can be held as their complex, and reacts more slowly than this. It's the forward rate alone, in the high-pressure limit, so a small molecule at a reactor's pressure can be far slower, and a surface far faster. The rates aren't checked against measurements, and an error of 10 kJ/mol changes one 8-fold at 300 °C. The methods share their entropies, whose error can be tenfold too, and isn't in the spread.", "200 °C": {"log10_of_the_rate_per_s": {"ωB97M-V": -2.3, "PBE0-D3(BJ)": -1.5, "r²SCAN-D4": -0.6, "ωB97M(2)": -2.6, "CCSD(T)": -2.8}, "spread_across_methods_in_powers_of_ten": 2.1, "in_ωB97M-V": {"set_by": "the saddle", "ΔH_kJ_per_mol": 32, "log10_of_the_prefactor_of_exp(−ΔH/RT)_per_s": 1.3}}, "300 °C": {"log10_of_the_rate_per_s": {"ωB97M-V": -1.5, "PBE0-D3(BJ)": -0.9, "r²SCAN-D4": -0.2, "ωB97M(2)": -1.9, "CCSD(T)": -2.0}, "spread_across_methods_in_powers_of_ten": 1.8, "in_ωB97M-V": {"set_by": "the saddle", "ΔH_kJ_per_mol": 33, "log10_of_the_prefactor_of_exp(−ΔH/RT)_per_s": 1.4}}, "400 °C": {"log10_of_the_rate_per_s": {"ωB97M-V": -1.0, "PBE0-D3(BJ)": -0.5, "r²SCAN-D4": 0.1, "ωB97M(2)": -1.3, "CCSD(T)": -1.4}, "spread_across_methods_in_powers_of_ten": 1.5, "in_ωB97M-V": {"set_by": "the saddle", "ΔH_kJ_per_mol": 33, "log10_of_the_prefactor_of_exp(−ΔH/RT)_per_s": 1.5}}}, "species": [{"species": "Sb(OiPr)3", "name": "triisopropoxoantimony", "formula": "C9H21O3Sb", "spin": "singlet", "starts_relaxed": {"by the learned potential": 52, "by DFT, until clearly higher": 2}, "in_PBE0-D3(BJ)": {"bonds_to_the_centre": [{"ligand": "OiPr", "count": 1, "distances_Å": {"Sb–O": 1.959}, "bond_order": 0.72, "relaxed_force_constant_N_per_m": 301, "ligand's_intrinsic_charge_e": -0.49}, {"ligand": "OiPr", "count": 2, "distances_Å": {"Sb–O": 1.939}, "bond_order": 0.77, "relaxed_force_constant_N_per_m": 319, "ligand's_intrinsic_charge_e": -0.47}], "angles_degrees": {"O–Sb–O": [93, 96, 101]}, "centre's_charge_e": {"intrinsic": 1.44, "Bader": 1.91}, "dipole_moment_D": 1.36, "highest_filled_level_eV": -7.31, "orbital_gap_eV": 6.68, "zero_point_energy_kJ_per_mol": 772.2, "entropy_at_298_K_J_per_mol_K": 579, "strongest_harmonic_infrared_bands_[cm⁻¹,km/mol]": [[620, 134], [994, 290], [1146, 145], [1160, 121], [3131, 190]], "atoms_Å": "Sb 0.000 0.000 0.000; C 1.611 -3.629 1.200; C 1.011 -2.289 1.572; C 1.572 -1.752 2.874; O 1.286 -1.387 0.510; H 1.186 -3.991 0.263; H 2.691 -3.531 1.072; H 1.418 -4.371 1.978; H -0.076 -2.417 1.679; H 2.651 -1.609 2.785; H 1.121 -0.790 3.127; H 1.380 -2.443 3.697; C 1.690 -0.516 -3.798; C 1.884 -0.523 -2.297; C 3.231 0.037 -1.888; O 0.842 0.266 -1.726; H 0.720 -0.935 -4.065; H 1.740 0.506 -4.180; H 2.468 -1.107 -4.287; H 1.812 -1.551 -1.927; H 3.347 -0.006 -0.804; H 4.042 -0.539 -2.339; H 3.321 1.076 -2.212; C -1.958 -1.892 -2.718; C -1.307 -2.281 -1.406; C -1.933 -3.521 -0.802; O -1.449 -1.211 -0.478; H -1.852 -2.689 -3.457; H -3.023 -1.702 -2.563; H -1.502 -0.985 -3.115; H -0.242 -2.480 -1.582; H -2.991 -3.343 -0.597; H -1.442 -3.785 0.135; H -1.850 -4.368 -1.486"}}, {"species": "H2O", "name": "water", "formula": "H2O", "smiles": "O", "spin": "singlet"}, {"species": "Sb(OH)(OiPr)2", "name": "hydroxodiisopropoxoantimony", "formula": "C6H15O3Sb", "spin": "singlet", "starts_relaxed": {"by the learned potential": 48, "by DFT, until clearly higher": 3}, "in_PBE0-D3(BJ)": {"bonds_to_the_centre": [{"ligand": "OH", "count": 1, "distances_Å": {"Sb–O": 1.945}, "bond_order": 0.78, "relaxed_force_constant_N_per_m": 332, "ligand's_intrinsic_charge_e": -0.49}, {"ligand": "OiPr", "count": 1, "distances_Å": {"Sb–O": 1.945}, "bond_order": 0.77, "relaxed_force_constant_N_per_m": 315, "ligand's_intrinsic_charge_e": -0.48}, {"ligand": "OiPr", "count": 1, "distances_Å": {"Sb–O": 1.96}, "bond_order": 0.72, "relaxed_force_constant_N_per_m": 307, "ligand's_intrinsic_charge_e": -0.49}], "angles_degrees": {"O–Sb–O": [89, 96, 101]}, "centre's_charge_e": {"intrinsic": 1.46, "Bader": 1.91}, "dipole_moment_D": 1.84, "highest_filled_level_eV": -7.59, "orbital_gap_eV": 6.79, "zero_point_energy_kJ_per_mol": 550.0, "entropy_at_298_K_J_per_mol_K": 501, "strongest_harmonic_infrared_bands_[cm⁻¹,km/mol]": [[624, 167], [992, 132], [1143, 96], [1157, 115], [3132, 132]], "atoms_Å": "Sb 0.000 0.000 0.000; O 1.248 -0.934 -1.163; H 1.753 -0.295 -1.676; C -1.535 -0.620 -3.445; C -1.348 0.606 -2.575; C -2.348 1.698 -2.891; O -1.506 0.242 -1.207; H -1.427 -0.364 -4.502; H -0.796 -1.380 -3.194; H -2.532 -1.039 -3.290; H -0.337 1.004 -2.736; H -3.364 1.336 -2.721; H -2.261 2.011 -3.934; H -2.184 2.569 -2.255; C 0.736 3.912 -1.227; C 0.307 2.940 -0.148; C 0.712 3.405 1.237; O 0.903 1.683 -0.439; H 0.296 4.897 -1.059; H 0.425 3.556 -2.209; H 1.824 4.014 -1.226; H -0.788 2.848 -0.187; H 1.798 3.495 1.298; H 0.268 4.376 1.468; H 0.386 2.695 2.001"}}, {"species": "iPrOH", "name": "isopropanol", "formula": "C3H8O", "smiles": "CC(C)O", "spin": "singlet"}], "run_times": ["search over shapes, conformers and spins, with the learned potential OrbMol-v2, 4 runs (3 to 34 atoms): 13 to 417 s each on 4 vCPUs (AMD EPYC).", "PBE0-D3(BJ) relaxations and vibrations, in the DFT code, 2 runs (25 to 34 atoms): 404 to 405 s each on 16 vCPUs (AMD EPYC).", "single points in four functionals, with PBE0's charges and bond orders, in the DFT code, 3 runs (25 to 37 atoms): 150 to 292 s each on 16 vCPUs (AMD EPYC).", "PBE0-D3(BJ) relaxations and vibrations, in the DFT code, 2 runs (3 to 12 atoms): 7 to 21 s each on 4 vCPUs (AMD EPYC).", "single points in four functionals, with PBE0's charges and bond orders, in the DFT code, 2 runs (3 to 12 atoms): 13 to 40 s each on 4 vCPUs (AMD EPYC).", "PBE0 single points without and with spin–orbit coupling, in the DFT code, 2 runs (34 to 37 atoms): 32 to 36 s each on 16 vCPUs (AMD EPYC).", "CCSD(T) in a triple-zeta basis, and MP2 in a quadruple-zeta one, in the DFT code, 2 runs (34 to 37 atoms): 58 to 92 s each on one H200.", "PBE0 single points without and with spin–orbit coupling, in the DFT code, 2 runs (3 to 12 atoms): 3 to 5 s each on 4 vCPUs (AMD EPYC).", "CCSD(T) in a triple-zeta basis, and MP2 in a quadruple-zeta one, in the DFT code (3 atoms): 3 s on 4 vCPUs (AMD EPYC).", "PBE0 single points without and with spin–orbit coupling, in the DFT code (25 atoms): 22 s on 8 vCPUs (AMD EPYC).", "CCSD(T) in a triple-zeta basis, and MP2 in a quadruple-zeta one, in the DFT code (25 atoms): 31 s on one H100.", "CCSD(T) in a triple-zeta basis, and MP2 in a quadruple-zeta one, in the DFT code (12 atoms): 17 s on 8 vCPUs (AMD EPYC).", "search for the saddle point, with the learned potential OrbMol-v2 (37 atoms): 1,531 s on 4 vCPUs (AMD EPYC).", "PBE0-D3(BJ) saddle search and vibrations, in the DFT code (37 atoms): 418 s on 16 vCPUs (AMD EPYC)."]}